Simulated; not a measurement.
{"formula": "PtAuBi2", "space_group": "P-3m1", "property": "relaxed structure and formation energy", "method": {"name": "r²SCAN+rVV10", "program": "dft"}, "notes": ["A learned potential took the relaxation's first steps, and DFT finished it. No distortion of lower symmetry was looked for, except any that an order of spins or orbitals brings, so the crystal may be unstable against one.", "The values with spin–orbit coupling rest on a further run, with no atom moved. All the others leave it out. In our tests on four compounds of Pb, formation energies lay 0.12 eV per atom below measured enthalpies on average without the coupling, and 0.03 below with it.", "The hull is built from a list of measured and predicted phases of these elements, in the same method. Most of those were relaxed by a learned potential and then loosely by DFT, which in a few left the potential's cell as it was.", "In our tests the cohesive energies of 22 transition metals missed by 0.4 eV per atom on average, and a compound carries its elements' errors in proportion.", "Without spin–orbit coupling, which lowers free atoms of Tl, Pb, Bi and Po, the cohesive energy is too high.", "The states at the Fermi level are averaged over about 0.1 eV.", "The formation energy is relative to fcc Pt, fcc Au and rhombohedral Bi.", "Our list of phases has no other structure of this formula, so none was compared."], "values": {"formation_energy_eV_per_atom": -0.163, "energy_above_hull_meV_per_atom": 43, "cohesive_energy_eV_per_atom": 3.92, "band_gap_eV": 0.0, "states_at_fermi_level_per_eV_per_atom": 0.42, "unenhanced_sommerfeld_coefficient_mJ_per_K2_per_mol_of_atoms": 1.0, "density_g_per_cm3": 13.97, "volume_Å3_per_atom": 24.08, "magnetic_order": "none", "formation_energy_with_spin_orbit_eV_per_atom": -0.073, "band_gap_with_spin_orbit_eV": 0.0, "states_at_fermi_level_with_spin_orbit_per_eV_per_atom": 0.49, "dimensions_of_bonding": 3, "is_polar": false, "nearest_neighbours_Å": {"Pt–Au": 2.79, "Pt–Bi": 2.86}, "neighbours": {"Pt": "2 Au at 2.79 Å and 6 Bi at 2.86 Å", "Au": "2 Pt at 2.79 Å and 6 Bi at 3.01 Å", "Bi": "3 Pt at 2.86 Å and 3 Au at 3.01 Å"}, "shortest_distances_of_other_pairs_Å": {"Bi–Bi": 3.57}, "lowest_mixture_of_other_formulas": [{"formula": "PtBi2", "space_group": "Pbca", "share_of_atoms": 0.75, "formation_energy_eV_per_atom": -0.274, "structure_is_from": "the Materials Project"}, {"formula": "Au", "share_of_atoms": 0.25}], "energy_above_that_mixture_meV_per_atom": 43}, "structure": {"cell": {"a": 4.467, "c": 5.575}, "sites": [["Pt", "1a", 0, 0, 0], ["Au", "1b", 0, 0, 0.5], ["Bi", "2d", "1/3", "2/3", 0.2213]], "relaxed_in": "r²SCAN+rVV10", "before_relaxation": {"source": "a calculated one from the Open Quantum Materials Database", "space_group": "P-3m1", "cell": {"a": 4.536, "c": 5.647}, "sites": [["Pt", "1a", 0, 0, 0], ["Au", "1b", 0, 0, 0.5], ["Bi", "2d", "1/3", "2/3", 0.2197]]}}, "notes_on_the_results": {"notes": ["The relaxed crystal is itself among the listed phases, one from OQMD.", "No lower state came from starting with parallel or opposed spins."], "on_the_method": {"known_error": "On compounds with a large volume per atom in our tests, it missed measured formation enthalpies by 0.06 eV per atom and volumes by 1.7% on average. Its competing phases and elements may have used any of our builds. Put on one zero, their energies agreed within 0.13 meV per atom in nine of ten, but about one magnetic run in fifty ended in another state."}}, "run_times": {"relaxation_and_ground_state": ["The learned potential PET-MAD, first guess at the structure, which DFT may not use (4 atoms): 13 s on 4 vCPUs (Intel Xeon).", "r²SCAN+rVV10 single point, 8 runs: from 5 s (4 atoms, 100 k-points, spin-polarised) to 11 s (8 atoms, 243 k-points, spin-polarised, light settings) on 4 vCPUs, summing to 58 s.", "r²SCAN+rVV10 single point, 2 runs (8 atoms, spin-polarised, light settings): 8 s (224 k-points) and 11 s (256 k-points) on 16 vCPUs (AMD EPYC).", "r²SCAN+rVV10 relaxation (4 atoms, 448 k-points, 5 steps): 8 s on 4 vCPUs (AMD EPYC).", "r²SCAN+rVV10 relaxation (4 atoms, 2,304 k-points, 4 steps): 11 s on 16 vCPUs (AMD EPYC).", "r²SCAN+rVV10 single point with band energies (4 atoms, 525 k-points, bands at 231 k-points): 14 s on 4 vCPUs (AMD EPYC).", "r²SCAN+rVV10 single point with density of states (4 atoms, 1,859 k-points): 8 s on 16 vCPUs (AMD EPYC).", "r²SCAN+rVV10+SOC single point with density of states (4 atoms, 1,859 k-points): 21 s on 16 vCPUs (AMD EPYC).", "Together these used 22 vCPU-minutes."]}}